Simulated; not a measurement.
{"formula": "Ga0.75Mo0.25N", "space_group": "P6_3mc", "property": "random alloy", "of": {"alloy": "Ga1-xMoxN", "x": 0.25}, "method": {"name": "r²SCAN on a special quasirandom cell of 64 atoms, at 0 K and without the entropy of mixing; the gap is HSE06's without spin–orbit coupling, from that cell's highest filled level to its lowest empty one", "program": "The DFT code, and icet 4.0 for the arrangement", "known_error": "We have no test on such magnets, and in our tests on 44 magnetic insulators of 3d metals HSE06 missed the measured gap by 0.7 eV on average."}, "notes": ["Those differ slightly, which adds to the error of any difference between the runs, and can by itself fail a check.", "The gap is that of one small arrangement, whose outermost levels may lie on a few atoms, so it can differ in a larger cell.", "Without a U, r²SCAN's gap in a compound with moments on an open d shell can be several times too narrow, or missing.", "HSE06 can hold up the moments of an open d shell, and open a false gap in a compound that is really a metal, or make a real gap far too wide.", "The distances are means over each shared site's 4 nearest atoms.", "The formation energy is relative to α-Ga, bcc Mo and N₂ molecules.", "Our list of phases has no other structure of this formula, so none was compared."], "caution": "Some of these results are doubtful; see the notes after them.", "structure": {"cell": {"a": 3.226, "c": 5.274}, "sites": [[{"Ga": 0.75, "Mo": 0.25}, "2b", "1/3", "2/3", 0], ["N", "2b", "1/3", "2/3", 0.3731]], "relaxed_in": "r²SCAN", "starting_structure": "one between the relaxed GaN and MoN, both begun in the structure of GaN, which is a calculated one from the Materials Project"}, "values": {"band_gap_eV": 0.99, "mixing_energy_meV_per_atom": 164.8, "interaction_parameter_eV_per_shared_site": 1.758, "formation_energy_eV_per_atom": -0.38, "net_spin_moment_μB_per_atom": 0.03, "mean_sizes_of_spin_moments_in_atomic_spheres_μB": {"Mo": 0.21}, "density_g_per_cm3": 6.31, "volume_Å3_per_atom": 11.88, "volume_above_vegards_law_percent": 3.2, "mean_nearest_neighbour_distances_Å": {"Ga–N": 1.96, "Mo–N": 2.09}}, "ground_state": {"method": "r²SCAN", "program": "dft", "energy_above_hull_meV_per_atom": 249}, "notes_on_the_results": {"notes": ["MoN keeps this space group, but differs much from GaN in its atoms' places or its cell's shape, and the mixing energy and Vegard's law are taken from that form.", "Among measured and predicted phases the hull is of GaN (P6_3mc), Mo5N6 (P6_3/mcm) and Mo3Ga (Pm-3n), and lies 84 meV per atom below those end members.", "Neither end member was found to have moments, and the cell was started with parallel spins on Mo. Another cell, which was started without spin, gave a mixing energy of 167.4 meV per atom, at x = 0.25. No other start was tried, so a lower state may exist.", "Of its spins, 1 of the 3 on Mo ended against the net moment, and 1 of the 3 on Mo had turned over.", "Two Mo atoms in the cell lie only 2.35 Å apart, against 3.05 for the nearest two of Ga, so its values may be those of bonded pairs.", "The structure is the supercell's average, in GaN's symmetry, and the atoms lie up to 0.55 Å from its sites. A learned potential took the relaxation's first steps, and DFT finished it."]}, "run_times": {"this_property": ["r²SCAN single point, 12 runs: from 4 s (4 atoms, 245 k-points, spin-polarised) to 17 s (8 atoms, 432 k-points, spin-polarised, light settings) on 4 vCPUs, summing to 1.7 min.", "r²SCAN single point, 2 runs (64 atoms, 5×5×5 k-mesh): 3.5 min and 13 min (spin-polarised) on 16 vCPUs (AMD EPYC).", "r²SCAN relaxation, 6 runs (4 atoms): from 4 s (245 k-points, 4 steps) to 23 s (864 k-points, spin-polarised, 9 steps) on 4 vCPUs, summing to 82 s.", "r²SCAN relaxation, 2 runs (6 steps): 10 s (4 atoms, 5,324 k-points) and 3.4 min (64 atoms, 4×4×4 k-mesh) on 16 vCPUs (AMD EPYC).", "r²SCAN single point with band energies, 3 runs (4 atoms): from 5 s (245 k-points, bands at 3 k-points) to 10 s (1,183 k-points, bands at 330 k-points) on 4 vCPUs, summing to 22 s.", "r²SCAN single point with band energies, 2 runs (64 atoms, 5×5×5 k-mesh, spin-polarised): 13 min (bands at 60 k-points) and 21 min (bands at 127 k-points) on 16 vCPUs (AMD EPYC).", "The learned potential PET-MAD, first guess at the structure, which DFT may not use (4 atoms): 14 s on 4 vCPUs (AMD EPYC).", "The learned potential PET-OMat, relaxations of the shaken end members, with the choice of their supercell (64 atoms): 38 s on 4 vCPUs (AMD EPYC).", "icet and the learned potential PET-OMat, search for a special quasirandom structure, and its relaxation to start DFT from (64 atoms): 43 s on 4 vCPUs (AMD EPYC).", "r²SCAN relaxation, unconverged, 2 runs (64 atoms, 4×4×4 k-mesh, 6 steps): 5.4 to 6.2 min each on 16 vCPUs (AMD EPYC).", "r²SCAN relaxation, unconverged (64 atoms, 4×4×4 k-mesh, spin-polarised, 6 steps): 75 min on 16 vCPUs (AMD EPYC).", "r²SCAN relaxation (64 atoms, 4×4×4 k-mesh, spin-polarised, 5 steps): 56 min on 16 vCPUs (AMD EPYC).", "HSE06 single point with band energies (64 atoms, 8 k-points, bands at 6 k-points, spin-polarised): 10 min on 32 vCPUs (AMD EPYC).", "PBEsol+U single point, 8 runs (64 atoms, 8 k-points, spin-polarised): 38 to 65 s each on 16 vCPUs (AMD EPYC), summing to 6.6 min.", "PBEsol+U search for the lowest filling of the orbitals (64 atoms, 8 k-points, spin-polarised, light settings): 7.1 min on 16 vCPUs (AMD EPYC).", "HSE06 single point with band energies, with its SCF unconverged, 2 runs (64 atoms, 8 k-points, bands at 6 k-points, spin-polarised): 10 to 13 min each on 32 vCPUs (AMD EPYC).", "Together these used 74 vCPU-hours.", "Its runs, timed or not, include those on its pure end members."]}}